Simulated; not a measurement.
{"formula": "MgCd2Se2S", "space_group": "Cmc2_1", "property": "core-level binding energy in X-ray photoemission", "of": {"line": "Se 3d5/2"}, "method": {"name": "HSE06 without the valence electrons' spin–orbit coupling, with a core electron taken out of one atom in a supercell of 48 atoms, and the valence electrons relaxed (ΔSCF)", "program": "dft", "known_error": "In our tests without moments, this calculation in HSE06 put 15 measured lines of elements past Ti too low by 0.4 to 2.8 eV, so only differences between one element's crystals should be set against measurements."}, "notes": ["The hole leaves the supercell charged. The DFT code adds 0.35 eV for its periodic images, with the electrons' permittivity of 5.2 to 5.3 that it gives in r²SCAN.", "Counted from the valence band's top, an energy tells as much of that top as of the atom's charge, and a spectrum that is counted from the Fermi level would lie higher.", "The energies are the calculation's own, with no measured line to set their scale. In the supercell, the DFT code's search for a lower state of the electrons was off. Satellites, vibrations and surfaces are left out.", "The remaining notes are on the crystal's structure and ground state.", "The gap in r²SCAN+rVV10 is typically 20 to 30% too narrow, by our tests."], "values": {"binding_energy_from_the_valence_band_top_eV": 51.97, "counted_from": "the valence band's top"}, "structure": {"cell": {"a": 12.679, "b": 7.286, "c": 6.844}, "sites": [["Mg", "4a", 0, 0.153, 0], ["Cd", "8b", 0.1608, 0.3266, 0.4818], ["Se", "8b", 0.1607, 0.327, 0.869], ["S", "4a", 0, 0.1538, 0.3571]], "relaxed_in": "r²SCAN+rVV10", "starting_structure": "a calculated one from the Alexandria database"}, "ground_state": {"method": "r²SCAN+rVV10", "program": "dft", "energy_above_hull_meV_per_atom": 42, "magnetic_order": "none"}, "notes_on_the_results": {"notes": ["The same calculation in plain r²SCAN gives 53.28 eV. Part of that difference is the core's own, and alike in all of the element's crystals."]}, "run_times": {"this_property": ["HSE06 single point (12 atoms, 32 k-points): 36 s on 16 vCPUs (AMD EPYC).", "r²SCAN DFPT permittivity and Born charges with their ground state (12 atoms, 72 k-points, further k-points of its own for the field's response): 35 s on 16 vCPUs (AMD EPYC).", "pydefect, image-charge correction: 3 s on 4 vCPUs (AMD EPYC).", "HSE06 ΔSCF core-level binding energy from a ground state and a spin-polarised core-hole run (48 atoms, 8 k-points): 43 min on 32 vCPUs (Intel Xeon).", "r²SCAN+rVV10 single point (12 atoms, 32 k-points): 13 s on 4 vCPUs (AMD EPYC).", "r²SCAN single point (12 atoms, 32 k-points): 13 s on 4 vCPUs (AMD EPYC).", "r²SCAN ΔSCF core-level binding energy from a ground state and a spin-polarised core-hole run (48 atoms, 8 k-points): 2.6 min on 16 vCPUs (AMD EPYC).", "Together these used 24 vCPU-hours."]}}